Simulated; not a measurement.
{"series": "Added Cl atoms in amorphous In–Ga–Zn oxides in which Zn is 1/4 of the cations", "what_changes": "how much of the rest is Ga, in place of In, and the rate of cooling where the members' names differ in it", "about": "These values are gathered from the members' own records, and the series may have further members that aren't given here. A pair of members is compared in the methods that have both. The methods disagree on it if two put it in opposite orders, each by more than any stated margin, and it's otherwise too close to tell if one is within that margin. Signs are counted likewise. A percentage is null where the mean size is within the margin. Agreement between methods doesn't show that they're right.", "quantities": [{"quantity": "the mean over sites of the barrier of the lowest hop found at charge −1 (Cl moves to another place), in eV", "methods_and_checks": ["Plane-wave PAW DFT in our DFT code, in periodic amorphous cells of about 72 metal atoms that a learned potential quenched and r²SCAN relaxed. r²SCAN found the structures, and the hybrids are single points there. DD-PBE0 has 1/ε∞ of exact exchange, and HISS is a double range-separated hybrid. Each site is an O that was chosen at random, apart from its cell's others. \"HSE06, relaxed\" is no single point, but has each structure converged again in HSE06. At each charge DFT relaxed starting structures about the site. Where a first round of those gave a form of the wanted sort, with an even number of electrons, a learned potential proposed more. The lowest form of that sort was taken, which needn't be the lowest in the cell. Where hops were searched, it then settled, step by step, into any lower minimum that it reaches with its charge kept, either over less than 0.2 eV or, if that minimum is no hop away, by a way no higher than its lowest hop. The film wasn't annealed about it. Only the ion Cl⁻ was searched, between the film's atoms or in the place of an O that it pushes out. The first starts lay within about 3.5 Å of the chosen O, and were followed wherever they relaxed to. A hop moves the defect by over 1.5 Å, or changes which anions are bonded to each other. It keeps its charge all the way, and in r²SCAN has a barrier back of at least 0.15 eV. Ways on which the charge leaves for a band weren't aimed at, and don't count. A move of under 2.5 Å counts only if the ion both loses a metal and gains one. Changing places with an O was hardly searched. A hop may only cross the void that it's in, and leaving that can take several times as much, so the lowest doesn't show how mobile it is. A hop's barrier is r²SCAN's highest saddle over the start, with no zero-point energy or correction for images. Where it has several, those within 0.1 eV of that one were tested too, and some lower ones, as where its prefactor is large. Its rate adds the waiting time over any of them that lengthens the wait by a quarter or more in some method. An untested one may still be the slowest. A rate is along that one way, and counts no time in any minimum but the start. A hop's end may fall further. A single hop may be undone, so these aren't the activation energies of diffusion. A hop is a site's lowest of its sort in r²SCAN, even where the defect would sooner ionise. A site has no value where none of that sort was converged, and may have none where its search suggests a lower one, so those that have one needn't be typical. Nor has it one in a method in which the hop is shallow, with a filled level at its start or a counted saddle over the conduction edge or within 0.3 eV of it. Of a site's hops that end with the same sort of bonds among anions, only the lowest counts, and none does where a lower way was left unjoined. Two sites that lead to one form and hop count once. The methods share their sites, so they can agree on a difference that is only the sites' scatter. At 14 sites of seven such defects in two compositions, r²SCAN's search was repeated with about twice the starts and paths. Two, of F and Cl in an O's place, found lower starts and hadn't ended. Of the others' 14 lowest barriers, eight stayed within 0.05 eV, and six fell, by 3 to 23%, so a lower hop is often missed. Converged again in cells four times as large, in r²SCAN at the lower cutoff, 13 barriers moved by 0.06 eV (root mean square; 4% of their mean), and one of them by about 20%. Another, which moves 26 atoms, didn't converge there. At the same structures, 94 r²SCAN barriers, none of them O₂'s, differed in VASP by 0.05 eV (root mean square; 4% of their mean), and the oxide ion's by 9%. Against the RPA at the same structures, 131 barriers of F, Cl, N₂ and the oxide ion differed by 8% in r²SCAN, 4% in HSE06, 5% in DD-PBE0 and 14% in HISS (root mean squares, over their mean of 1.3 eV). These defects' prefactors weren't tested, and nor was the harmonic approximation. We know of no measured barrier or rate that is surely this defect's, so these values are unchecked."], "members": [{"member": "In:Ga:Zn = 2:1:1, cooled at 10 K/ps", "note": "Over 6 of 8 sites, with a standard error of about 0.21. Those that have it needn't be typical.", "r²SCAN": 1.59, "HSE06": 1.64, "DD-PBE0": 1.65, "HISS": 1.73, "HSE06, relaxed": 1.64}, {"member": "In:Ga:Zn = 1:2:1, cooled at 10 K/ps", "note": "Over 8 of 8 sites, with a standard error of about 0.30.", "r²SCAN": 1.12, "HSE06": 1.13, "DD-PBE0": 1.14, "HISS": 1.17, "HSE06, relaxed": 1.13}], "agreement": {"margin": 0.42, "all methods": {"on_each_member's_sign": {"agree": 2, "disagree": 0}, "on_each_pair's_order": {"agree": 1, "disagree": 0}}, "HSE06 against r²SCAN": {"on_each_member's_sign": {"agree": 2, "disagree": 0}, "on_each_pair's_order": {"agree": 1, "disagree": 0}, "mean_difference": 0.03, "mean_absolute_difference_as_percent_of_the_mean_size": 2.2, "mean_absolute_difference_in_changes_between_members_as_percent_of_their_mean_size": 8.5}, "DD-PBE0 against r²SCAN": {"on_each_member's_sign": {"agree": 2, "disagree": 0}, "on_each_pair's_order": {"agree": 1, "disagree": 0}, "mean_difference": 0.04, "mean_absolute_difference_as_percent_of_the_mean_size": 3.0, "mean_absolute_difference_in_changes_between_members_as_percent_of_their_mean_size": 8.5}, "HISS against r²SCAN": {"on_each_member's_sign": {"agree": 2, "disagree": 0}, "on_each_pair's_order": {"agree": 1, "disagree": 0}, "mean_difference": 0.095, "mean_absolute_difference_as_percent_of_the_mean_size": 7.0, "mean_absolute_difference_in_changes_between_members_as_percent_of_their_mean_size": 19.1}, "HSE06, relaxed against r²SCAN": {"on_each_member's_sign": {"agree": 2, "disagree": 0}, "on_each_pair's_order": {"agree": 1, "disagree": 0}, "mean_difference": 0.03, "mean_absolute_difference_as_percent_of_the_mean_size": 2.2, "mean_absolute_difference_in_changes_between_members_as_percent_of_their_mean_size": 8.5}}}, {"quantity": "the mean over sites of log10 of the rate per second of the lowest hop found at charge −1 (Cl moves to another place), at 400 °C", "methods_and_checks": ["Plane-wave PAW DFT in our DFT code, in periodic amorphous cells of about 72 metal atoms that a learned potential quenched and r²SCAN relaxed. r²SCAN found the structures, and the hybrids are single points there. DD-PBE0 has 1/ε∞ of exact exchange, and HISS is a double range-separated hybrid. Each site is an O that was chosen at random, apart from its cell's others. \"HSE06, relaxed\" is no single point, but has each structure converged again in HSE06. At each charge DFT relaxed starting structures about the site. Where a first round of those gave a form of the wanted sort, with an even number of electrons, a learned potential proposed more. The lowest form of that sort was taken, which needn't be the lowest in the cell. Where hops were searched, it then settled, step by step, into any lower minimum that it reaches with its charge kept, either over less than 0.2 eV or, if that minimum is no hop away, by a way no higher than its lowest hop. The film wasn't annealed about it. Only the ion Cl⁻ was searched, between the film's atoms or in the place of an O that it pushes out. The first starts lay within about 3.5 Å of the chosen O, and were followed wherever they relaxed to. A hop moves the defect by over 1.5 Å, or changes which anions are bonded to each other. It keeps its charge all the way, and in r²SCAN has a barrier back of at least 0.15 eV. Ways on which the charge leaves for a band weren't aimed at, and don't count. A move of under 2.5 Å counts only if the ion both loses a metal and gains one. Changing places with an O was hardly searched. A hop may only cross the void that it's in, and leaving that can take several times as much, so the lowest doesn't show how mobile it is. A hop's barrier is r²SCAN's highest saddle over the start, with no zero-point energy or correction for images. Where it has several, those within 0.1 eV of that one were tested too, and some lower ones, as where its prefactor is large. Its rate adds the waiting time over any of them that lengthens the wait by a quarter or more in some method. An untested one may still be the slowest. A rate is along that one way, and counts no time in any minimum but the start. A hop's end may fall further. A single hop may be undone, so these aren't the activation energies of diffusion. A hop is a site's lowest of its sort in r²SCAN, even where the defect would sooner ionise. A site has no value where none of that sort was converged, and may have none where its search suggests a lower one, so those that have one needn't be typical. Nor has it one in a method in which the hop is shallow, with a filled level at its start or a counted saddle over the conduction edge or within 0.3 eV of it. Of a site's hops that end with the same sort of bonds among anions, only the lowest counts, and none does where a lower way was left unjoined. Rates are from harmonic transition-state theory with quantum modes and no thermal expansion, times Skodje and Truhlar's tunnelling factor for a parabolic barrier. A prefactor is one saddle's rate divided by exp(−barrier/kT), so it includes the zero-point energy, which the barrier leaves out. Every method's rate has r²SCAN's prefactor, in which any other mode within 15 cm⁻¹ of zero counts as 15. Two sites that lead to one form and hop count once. The methods share their sites, so they can agree on a difference that is only the sites' scatter. At 14 sites of seven such defects in two compositions, r²SCAN's search was repeated with about twice the starts and paths. Two, of F and Cl in an O's place, found lower starts and hadn't ended. Of the others' 14 lowest barriers, eight stayed within 0.05 eV, and six fell, by 3 to 23%, so a lower hop is often missed. Converged again in cells four times as large, in r²SCAN at the lower cutoff, 13 barriers moved by 0.06 eV (root mean square; 4% of their mean), and one of them by about 20%. Another, which moves 26 atoms, didn't converge there. At the same structures, 94 r²SCAN barriers, none of them O₂'s, differed in VASP by 0.05 eV (root mean square; 4% of their mean), and the oxide ion's by 9%. Against the RPA at the same structures, 131 barriers of F, Cl, N₂ and the oxide ion differed by 8% in r²SCAN, 4% in HSE06, 5% in DD-PBE0 and 14% in HISS (root mean squares, over their mean of 1.3 eV). These defects' prefactors weren't tested, and nor was the harmonic approximation. We know of no measured barrier or rate that is surely this defect's, so these values are unchecked."], "members": [{"member": "In:Ga:Zn = 2:1:1, cooled at 10 K/ps", "note": "Over 6 of 8 sites, with a standard error of about 1.61. Those that have it needn't be typical.", "r²SCAN": 1.6, "HSE06": 1.2, "DD-PBE0": 1.1, "HISS": 0.4, "HSE06, relaxed": 1.2}, {"member": "In:Ga:Zn = 1:2:1, cooled at 10 K/ps", "note": "Over 8 of 8 sites, with a standard error of about 2.20.", "r²SCAN": 4.5, "HSE06": 4.4, "DD-PBE0": 4.4, "HISS": 4.1, "HSE06, relaxed": 4.4}], "agreement": {"margin": 3.11, "all methods": {"on_each_member's_sign": {"agree": 1, "disagree": 0, "too_close_to_tell": 1}, "on_each_pair's_order": {"agree": 0, "disagree": 0, "too_close_to_tell": 1}}, "HSE06 against r²SCAN": {"on_each_member's_sign": {"agree": 1, "disagree": 0, "too_close_to_tell": 1}, "on_each_pair's_order": {"agree": 0, "disagree": 0, "too_close_to_tell": 1}, "mean_difference": -0.25, "mean_absolute_difference_as_percent_of_the_mean_size": null, "mean_absolute_difference_in_changes_between_members_as_percent_of_their_mean_size": null}, "DD-PBE0 against r²SCAN": {"on_each_member's_sign": {"agree": 1, "disagree": 0, "too_close_to_tell": 1}, "on_each_pair's_order": {"agree": 0, "disagree": 0, "too_close_to_tell": 1}, "mean_difference": -0.3, "mean_absolute_difference_as_percent_of_the_mean_size": null, "mean_absolute_difference_in_changes_between_members_as_percent_of_their_mean_size": null}, "HISS against r²SCAN": {"on_each_member's_sign": {"agree": 1, "disagree": 0, "too_close_to_tell": 1}, "on_each_pair's_order": {"agree": 0, "disagree": 0, "too_close_to_tell": 1}, "mean_difference": -0.8, "mean_absolute_difference_as_percent_of_the_mean_size": null, "mean_absolute_difference_in_changes_between_members_as_percent_of_their_mean_size": null}, "HSE06, relaxed against r²SCAN": {"on_each_member's_sign": {"agree": 1, "disagree": 0, "too_close_to_tell": 1}, "on_each_pair's_order": {"agree": 0, "disagree": 0, "too_close_to_tell": 1}, "mean_difference": -0.25, "mean_absolute_difference_as_percent_of_the_mean_size": null, "mean_absolute_difference_in_changes_between_members_as_percent_of_their_mean_size": null}}}, {"quantity": "the mean over sites of the formation energy at charge −1, in eV", "methods_and_checks": ["Plane-wave PAW DFT in our DFT code, in periodic amorphous cells of about 72 metal atoms that a learned potential quenched and r²SCAN relaxed. r²SCAN found the structures, and the hybrids are single points there. DD-PBE0 has 1/ε∞ of exact exchange, and HISS is a double range-separated hybrid. Each site is an O that was chosen at random, apart from its cell's others. \"HSE06, relaxed\" is no single point, but has each structure converged again in HSE06. At each charge DFT relaxed starting structures about the site. Where a first round of those gave a form of the wanted sort, with an even number of electrons, a learned potential proposed more. The lowest form of that sort was taken, which needn't be the lowest in the cell. Where hops were searched, it then settled, step by step, into any lower minimum that it reaches with its charge kept, either over less than 0.2 eV or, if that minimum is no hop away, by a way no higher than its lowest hop. The film wasn't annealed about it. Only the ion Cl⁻ was searched, between the film's atoms or in the place of an O that it pushes out. The first starts lay within about 3.5 Å of the chosen O, and were followed wherever they relaxed to. A formation energy has the Fermi level at the same method's conduction edge, counts Cl from ½Cl₂ at rest, and has Kumagai and Oba's correction for a charge's images. A site that has no such form, as one that traps nothing, has no value. Two sites that lead to one form count once. The methods share their sites, so they can agree on a difference that is only the sites' scatter. At 30 sites of ten such defects in three compositions, r²SCAN's search was repeated with up to twice the starts and other random shakes. Of their 55 forms, 51 kept their energy within 0.05 eV. The other four differed by 0.3 to 0.5 eV (20 to 35% of r²SCAN's mean gap), two each way, so a search can miss a lower form. In cells four times as large, relaxed again in r²SCAN at the lower cutoff and with no new search, 55 formation energies moved by 0.13 eV, and 39 levels by 0.12 (root mean squares; both about 9% of that gap). Those of charged added O, of two holes and of two trapped electrons moved by up to 0.5. At the same structures, 16 r²SCAN levels differed in VASP by 0.04 eV, and 47 formation energies by 0.08 (root mean squares; 3 and 6% of that gap). No energy or level of this defect in an amorphous film was compared with a measurement, so those and their trends with composition are unchecked. In crystals, the enthalpies of making ZnCl₂, GaCl₃ and InCl₃ from their metals' oxides and Cl₂, with O₂ given off, were compared with measured ones, at 298 K and with r²SCAN's harmonic modes. HSE06's were 0.06 eV off for each Cl (a root mean square; 25% of these small enthalpies), within our bar of 0.2 eV, r²SCAN's 28%, DD-PBE0's 24% and HISS's 9%. HSE06's changes between metals were off by 12% of the measured changes, within our bar of 50%. None has dispersion, which would lower these open crystals, so errors may cancel there. HSE06's gap of amorphous InGaZnO₄ is 21% under measured ones, and DD-PBE0's and HISS's are 8 to 9% over."], "members": [{"member": "In:Ga:Zn = 2:1:1, cooled at 10 K/ps", "note": "Over 8 of 8 sites, with a standard error of about 0.18. Hops were searched at 8 sites, which lets a form settle lower.", "r²SCAN": -1.03, "HSE06": -0.87, "DD-PBE0": -1.28, "HISS": -1.45, "HSE06, relaxed": -0.91}, {"member": "In:Ga:Zn = 1:2:1, cooled at 10 K/ps", "note": "Over 8 of 8 sites, with a standard error of about 0.21. Hops were searched at 7 sites, which lets a form settle lower.", "r²SCAN": -1.1, "HSE06": -0.96, "DD-PBE0": -1.46, "HISS": -1.43, "HSE06, relaxed": -1.01}], "agreement": {"margin": 0.29, "all methods": {"on_each_member's_sign": {"agree": 2, "disagree": 0}, "on_each_pair's_order": {"agree": 0, "disagree": 0, "too_close_to_tell": 1}}, "HSE06 against r²SCAN": {"on_each_member's_sign": {"agree": 2, "disagree": 0}, "on_each_pair's_order": {"agree": 0, "disagree": 0, "too_close_to_tell": 1}, "mean_difference": 0.15, "mean_absolute_difference_as_percent_of_the_mean_size": 14.1, "mean_absolute_difference_in_changes_between_members_as_percent_of_their_mean_size": null}, "DD-PBE0 against r²SCAN": {"on_each_member's_sign": {"agree": 2, "disagree": 0}, "on_each_pair's_order": {"agree": 0, "disagree": 0, "too_close_to_tell": 1}, "mean_difference": -0.305, "mean_absolute_difference_as_percent_of_the_mean_size": 28.6, "mean_absolute_difference_in_changes_between_members_as_percent_of_their_mean_size": null}, "HISS against r²SCAN": {"on_each_member's_sign": {"agree": 2, "disagree": 0}, "on_each_pair's_order": {"agree": 0, "disagree": 0, "too_close_to_tell": 1}, "mean_difference": -0.375, "mean_absolute_difference_as_percent_of_the_mean_size": 35.2, "mean_absolute_difference_in_changes_between_members_as_percent_of_their_mean_size": null}, "HSE06, relaxed against r²SCAN": {"on_each_member's_sign": {"agree": 2, "disagree": 0}, "on_each_pair's_order": {"agree": 0, "disagree": 0, "too_close_to_tell": 1}, "mean_difference": 0.105, "mean_absolute_difference_as_percent_of_the_mean_size": 9.9, "mean_absolute_difference_in_changes_between_members_as_percent_of_their_mean_size": null}}}]}